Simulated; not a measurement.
{"formula": "HgCd7Te8", "space_group": "F-43m", "property": "Seebeck coefficient against doping and temperature", "of": {"carriers": "electrons"}, "method": {"name": "Boltzmann equation at a constant relaxation time, on HSE06's bands with spin–orbit coupling, as our own script fitted them to its levels and r²SCAN's", "program": "The DFT code and BoltzTraP2 26.3.1", "known_error": "In our tests on 16 doped crystals with gaps under 1 eV in r²SCAN, it missed 66 measured coefficients by 20 μV/K in the median, and nine in ten by under 70."}, "notes": ["BoltzTraP2 interpolated the bands from 49 k-points that symmetry leaves distinct, and misses further points near the edges by about 1 meV.", "Each mass is that of one parabolic band with as many electrons and the same conductivity or Seebeck coefficient.", "While one sign of carrier conducts, the coefficient depends on how the relaxation time changes with energy, and not on its length. The second set of values has scattering in proportion to the density of states, which in doped crystals missed measurements by more, nearly always falling short, and sometimes had the wrong sign.", "The highest power factor is sought among the dopings of 10¹⁷ to 10²¹ per cm³ that give the coefficient the carriers' own sign, and leave the Fermi level within 0.5 eV of the gap.", "Doping only moves the Fermi level in the static crystal's bands, which is crude at 10²¹ per cm³. Phonon drag and polarons are left out, and whether the crystal can be so doped or so heated isn't calculated.", "The remaining notes are on the crystal's structure and ground state.", "Without spin–orbit coupling, a narrow gap in r²SCAN+rVV10 of a compound of Sb, Te, Hg or Tl can be too wide as well as too narrow.", "With spin–orbit coupling a gap in r²SCAN+rVV10 is usually too narrow, so it needn't be nearer the real one than the gap without."], "caution": "Some of these results are doubtful; see the notes after them.", "values": {"net_doping_per_cm3": [1e+18, 1e+19, 1e+20, 1e+21], "seebeck_coefficient_microvolt_per_K": {"300 K": [-188, -60, null, null], "600 K": [-277, -114, null, null], "900 K": [-335, -159, null, null]}, "seebeck_coefficient_with_scattering_by_density_of_states_microvolt_per_K": {"300 K": [-138, -27, null, null], "600 K": [-217, -61, null, null], "900 K": [-268, -94, null, null]}, "conductivity_over_relaxation_time_1e18_per_ohm_m_s": {"300 K": [0.3, 2.4, null, null], "600 K": [0.26, 2.3, null, null], "900 K": [0.24, 2.1, null, null]}, "undoped_seebeck_coefficient_microvolt_per_K": {"600 K": -568, "900 K": -370}, "undoped_seebeck_coefficient_with_scattering_by_density_of_states_microvolt_per_K": {"600 K": -829, "900 K": -550}, "undoped_conductivity_over_relaxation_time_1e18_per_ohm_m_s": {"600 K": 0.0002, "900 K": 0.0092}, "undoped_carriers_of_each_sign_per_cm3": {"600 K": 630000000000000.0, "900 K": 3.2e+16}, "fermi_level_above_the_conduction_band_bottom_eV": {"300 K": [0.02, 0.17, null, null], "600 K": [-0.03, 0.15, null, null], "900 K": [-0.1, 0.12, null, null]}, "conductivity_mass_in_electron_masses": {"300 K": [0.095, 0.12, null, null], "600 K": [0.11, 0.12, null, null], "900 K": [0.12, 0.13, null, null]}, "seebeck_mass_in_electron_masses": {"300 K": [0.087, 0.095, null, null], "600 K": [0.091, 0.098, null, null], "900 K": [0.097, 0.1, null, null]}, "highest_power_factor_over_relaxation_time_1e10_W_per_m_K2_s": {"300 K": 1.1, "600 K": 3.1, "900 K": 5.5}, "doping_at_that_power_factor_per_cm3": {"300 K": 2e+18, "600 K": 7e+18, "900 K": 2e+19}, "seebeck_coefficient_at_that_power_factor_microvolt_per_K": {"300 K": -138, "600 K": -134, "900 K": -134}, "gap_of_these_bands_eV": 1.0}, "structure": {"cell": {"a": 13.037}, "sites": [["Hg", "4a", 0, 0, 0], ["Cd", "4b", 0.5, 0.5, 0.5], ["Cd", "24g", 0.0003, 0.25, 0.25], ["Te", "16e", 0.375, 0.375, 0.375], ["Te", "16e", 0.8747, 0.8747, 0.8747]], "relaxed_in": "r²SCAN+rVV10", "starting_structure": "an ordered model of a disordered alloy, made by putting other elements into a structure from the Materials Project or the Crystallography Open Database and relaxing it with the learned potential PET-OMat"}, "ground_state": {"method": "r²SCAN+rVV10", "program": "dft", "energy_above_hull_meV_per_atom": 2, "magnetic_order": "none"}, "notes_on_the_results": {"notes": ["The bands are r²SCAN's, corrected by a fit to HSE06's own levels at 33 k-points. Near the edges the fit misses a point that is left out of it by about 1 meV, on average.", "The bands have a gap of 1.00 eV, against a gap of 0.64 eV in r²SCAN with spin–orbit coupling.", "Within 0.3 eV of their bottom, the conduction bands have minima at Γ (one valley).", "The undoped values hang on the gap, and the coefficient above all on the assumption that electrons and holes have the same relaxation time. At 600 and 900 K they hold only for a perfect crystal, since a real one's defects can outnumber so few carriers. At 600 K the coefficient can be tens of μV/K off, since the sums count no state over 18 kT from the Fermi level. At 300 K the gap is too wide for the sums to give them.", "A null Seebeck coefficient at one doping is where the Fermi level would lie over 0.5 eV beyond the gap, which wasn't calculated.", "The remaining notes are on the crystal's structure and ground state.", "The ground state's band edges weren't searched for again with spin–orbit coupling, so its gap with that may be too wide."]}, "run_times": {"this_property": ["r²SCAN single point, 2 runs (16 atoms): 5 s (16 k-points) and 16 s (4×4×4 k-mesh) on 4 vCPUs (AMD EPYC).", "r²SCAN single point with band energies (16 atoms, 4×4×4 k-mesh, bands at 20 k-points): 15 s on 16 vCPUs (AMD EPYC).", "r²SCAN single point with band energies (16 atoms, 4×4×4 k-mesh, bands at 2 k-points): 23 s on 4 vCPUs (AMD EPYC).", "r²SCAN+SOC single point with band energies, 6 runs (16 atoms, 4×4×4 k-mesh): from 27 s (bands at 3 k-points) to 81 s (bands at 33 k-points) on 16 vCPUs (AMD EPYC), summing to 4.3 min.", "Gaussian-process model of a hybrid's correction to the bands, 3 runs: 1 s each on 4 vCPUs (AMD EPYC), summing to 3 s.", "HSE06+SOC single point with band energies, 5 runs (16 atoms, 2×2×2 k-mesh, bands at 6 k-points, light settings): 3.5 to 4.6 min each on 32 vCPUs (AMD EPYC), summing to 21 min.", "BoltzTraP2, band interpolation and Boltzmann transport (16 atoms, 18 bands, 49 irreducible k-points): 3 s on 4 vCPUs (AMD EPYC).", "BoltzTraP2, band interpolation and search for valleys (16 atoms, 18 bands, 49 irreducible k-points): 2 s on 4 vCPUs (AMD EPYC).", "Together these used 12 vCPU-hours."]}}